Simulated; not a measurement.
{"material": "amorphous Ge₇₈Pb₂₂ oxide", "family": "optical oxide films and glasses", "design": {"base": "Ge", "second": "Pb", "second_percent": 22, "third": null, "third_percent": 0, "fourth": null, "fourth_percent": 0}, "nominal_atomic_percent": {"Ge": 28.06, "O": 64.03, "Pb": 7.91}, "method": "One cell of this glass, which learned potentials quenched from the melt and DFT then relaxed. One cell's values scatter about the glass's. Springs kept the hot anions from pairing. So fast a quench leaves more disorder than a real glass has, and the composition may really crystallise or unmix. VASP then calculated the cells in r²SCAN+rVV10 at one k-point, without spin. A cell counts as relaxed if no force is over 0.15 eV/Å. A learned potential proposes how the ions follow a strain or a field, and directions in which it slides are pinned. That can leave one cell's modulus a fifth too high. The moduli are Voigt's averages, an upper bound. Neighbours are counted within 1.32 times the cation's usual distance to its three nearest anions, and their means are over the cations. The mean bond length averages each kind of bond's median. The formation energy is from the elements' crystals and molecules, whose runs had their own cutoff and k-meshes, with no correction. The electrons' responses are plain r²SCAN's. The spectrum is of independent electrons on a finer mesh, with the empty bands raised by HSE06's shift. Tauc's line is fitted where α is 30,000 to 200,000 per cm, and no gap is given where it ends well below the cells' lowest transitions. The index is at 633 nm, from ε∞ in a finite field, with that spectrum's dispersion.", "check_against_measurements": {"summary": "Against measurements on dense films and bulk glasses of oxides and oxynitrides, this method's mean error, and its root-mean-square error in a change, were: density 1% low and 5% (45 cases); Young's modulus 18% low and 21% (29 cases); index 1% high and 3% (34 cases); dielectric constant κ 3% low and 37% (76 cases); Tauc gap 13% low and 23% (31 cases, and 1 with no value). Over amorphous materials of all sorts, they were 1% high and 2% for 50 bond lengths, and 1% high and 13% for 53 coordination numbers. No formation energy or thermal conductivity was compared.", "properties": {"density": {"bar": "met", "least_change_taken_as_resolved": "12%"}, "Young's modulus": {"bar": "missed, with an error in a change of 21% (23% among films), against a bar of 11% and 64% for predicting no change", "least_change_taken_as_resolved": "26%"}, "refractive index": {"bar": "missed, with an error in a change of 4.1% among films, against a bar of 3.5% and 19% for predicting no change", "least_change_taken_as_resolved": "7%"}, "dielectric constant κ": {"bar": "missed, with an error in a change of 37% (45% among films), against a bar of 15% and 90% for predicting no change", "least_change_taken_as_resolved": "57%"}, "Tauc gap": {"bar": "missed, with an error in a change of 23%, against a bar of 9% and 39% for predicting no change", "least_change_taken_as_resolved": "26%"}, "mean bond length": {"bar": "missed, with an error in a change of 2.7% among films, against a bar of 2% and 22% for predicting no change", "least_change_taken_as_resolved": "4%"}, "mean coordination number": {"bar": "missed, with an error in a change of 13% (15% among films), against a bar of 10% and 69% for predicting no change", "least_change_taken_as_resolved": "17%"}}}, "atoms_in_the_cell": {"Ge": 28, "O": 64, "Pb": 8}, "density_g_per_cm3": 5.249, "youngs_modulus_gpa": 44.647, "mean_coordination": 4.417, "mean_bond_length_angstrom": 1.975, "formation_energy_ev_per_atom": -1.683, "bulk_modulus_gpa": 31.405, "shear_modulus_gpa": 17.674, "failures": [], "structure_from_the_learned_potential": {"cubic_cell_side_angstrom": 11.627, "positions_angstrom": {"Ge": [[1.539, 2.318, 5.758], [11.248, 7.928, 4.121], [11.177, 6.601, 6.765], [8.115, 2.433, 3.611], [4.339, 6.648, 10.079], [1.492, 2.57, 1.824], [4.804, 8.78, 3.329], [8.505, 2.26, 8.27], [3.306, 3.867, 3.824], [10.116, 3.377, 1.587], [7.573, 4.153, 6.236], [0.075, 10.542, 10.368], [9.671, 11.406, 4.176], [2.227, 6.846, 2.839], [0.585, 11.088, 1.84], [4.544, 9.428, 6.739], [3.648, 10.62, 1.112], [10.593, 3.76, 6.476], [7.307, 7.287, 9.986], [3.182, 9.565, 9.718], [8.31, 5.467, 0.516], [9.714, 1.113, 10.969], [6.479, 11.351, 8.304], [2.392, 5.055, 0.073], [1.891, 8.144, 5.925], [4.149, 0.816, 10.237], [5.899, 6.605, 7.379], [8.747, 9.976, 9.978]], "O": [[11.194, 5.021, 7.564], [4.013, 2.459, 9.854], [9.999, 7.718, 7.278], [11.245, 0.629, 10.199], [4.077, 5.324, 11.18], [6.879, 4.7, 1.16], [2.605, 2.355, 3.134], [9.809, 4.554, 0.353], [8.949, 3.782, 2.845], [9.539, 1.526, 4.094], [0.487, 9.017, 5.276], [0.092, 3.543, 2.188], [7.17, 2.921, 5.053], [2.684, 7.271, 4.689], [3.659, 9.482, 11.435], [1.496, 5.01, 10.2], [8.258, 8.524, 10.788], [7.674, 10.08, 8.61], [4.623, 9.722, 4.814], [5.726, 7.518, 10.682], [2.242, 5.121, 3.259], [1.491, 2.12, 7.493], [11.308, 6.402, 5.024], [4.562, 9.289, 8.597], [0.146, 3.352, 5.294], [1.19, 7.177, 7.278], [2.91, 7.633, 9.797], [1.879, 6.409, 1.017], [8.08, 5.814, 10.441], [4.015, 0.566, 0.396], [1.25, 0.734, 5.111], [3.013, 3.341, 5.492], [8.854, 2.256, 9.972], [5.603, 10.905, 6.842], [7.558, 0.946, 7.644], [2.757, 9.449, 6.716], [4.898, 4.09, 3.192], [2.494, 3.407, 0.66], [1.329, 9.558, 9.647], [9.992, 2.342, 7.342], [5.797, 0.238, 9.808], [2.217, 10.512, 2.159], [8.692, 11.306, 11.111], [3.727, 7.746, 2.414], [9.195, 4.615, 5.776], [7.283, 7.258, 8.24], [6.408, 8.098, 3.199], [0.663, 7.739, 2.753], [10.045, 10.857, 5.78], [9.602, 8.417, 3.948], [11.594, 10.171, 0.451], [0.882, 1.066, 1.204], [4.794, 5.895, 8.526], [10.395, 9.74, 9.483], [3.025, 11.368, 9.462], [8.463, 6.732, 1.694], [10.933, 10.863, 3.009], [6.415, 5.453, 6.157], [9.78, 1.761, 0.948], [4.946, 10.275, 2.269], [6.913, 1.713, 2.607], [8.038, 10.795, 3.858], [7.537, 3.675, 7.917], [5.27, 7.848, 6.364]], "Pb": [[6.895, 5.801, 3.257], [8.281, 9.011, 2.071], [5.422, 2.997, 1.201], [0.498, 11.224, 6.82], [0.631, 7.059, 9.851], [2.788, 3.698, 8.457], [8.609, 8.99, 6.068], [5.923, 0.134, 4.2]]}}, "structure_relaxed_by_dft": {"cubic_cell_side_angstrom": 11.426, "positions_angstrom": {"Ge": [[1.305, 2.422, 5.418], [10.922, 7.728, 4.079], [11.062, 6.399, 6.751], [8.019, 2.342, 3.536], [4.339, 6.648, 10.076], [1.622, 2.401, 1.727], [4.719, 8.635, 3.039], [8.198, 1.91, 8.341], [3.39, 3.947, 3.568], [10.166, 3.306, 1.853], [7.17, 3.78, 6.275], [0.062, 10.519, 10.035], [9.474, 11.12, 4.109], [2.096, 6.823, 2.551], [0.534, 10.777, 1.761], [4.557, 9.26, 6.43], [3.564, 10.612, 1.056], [10.214, 3.613, 6.572], [7.425, 7.116, 9.813], [3.075, 9.543, 9.489], [8.481, 5.406, 0.622], [9.521, 1.167, 10.956], [6.077, 10.826, 8.347], [2.277, 4.991, 11.423], [1.922, 7.855, 5.708], [3.856, 1.077, 10.013], [5.777, 6.34, 7.334], [8.561, 9.861, 9.84]], "O": [[10.984, 4.835, 7.586], [3.72, 2.716, 9.606], [10.043, 7.615, 7.39], [11.056, 0.816, 10.107], [4.013, 5.397, 11.271], [7.03, 4.699, 1.306], [3.053, 2.373, 2.725], [10.004, 4.485, 0.574], [8.929, 3.775, 3.034], [9.45, 1.437, 3.982], [0.517, 8.779, 5.137], [0.314, 3.236, 2.564], [7.007, 2.586, 4.999], [2.633, 6.989, 4.385], [3.689, 9.519, 11.152], [1.612, 5.15, 9.802], [8.573, 8.242, 10.572], [7.089, 9.474, 8.959], [4.546, 9.476, 4.587], [5.851, 7.399, 10.561], [2.462, 5.064, 2.564], [1.377, 2.103, 7.141], [10.932, 6.203, 4.99], [4.541, 9.528, 8.379], [11.216, 3.33, 5.197], [1.365, 6.807, 7.025], [2.986, 7.668, 9.589], [1.585, 6.453, 0.722], [8.182, 5.629, 10.334], [3.763, 0.814, 0.395], [1.221, 0.852, 4.671], [2.672, 3.58, 5.128], [8.574, 2.295, 10.015], [5.697, 10.667, 6.581], [7.719, 0.262, 8.096], [2.786, 9.152, 6.539], [5.065, 4.181, 3.238], [1.982, 3.305, 0.291], [1.239, 9.427, 9.291], [9.66, 2.155, 7.379], [5.491, 0.509, 9.562], [2.181, 10.273, 2.133], [8.56, 11.092, 11.099], [3.523, 7.794, 2.082], [8.749, 4.49, 6.051], [7.297, 6.818, 8.073], [6.267, 7.873, 2.9], [0.461, 7.563, 2.639], [9.955, 10.672, 5.715], [9.291, 8.303, 4.028], [0.003, 9.925, 0.282], [0.888, 0.947, 1.141], [4.684, 5.757, 8.562], [10.114, 9.952, 9.041], [2.724, 11.352, 9.319], [8.685, 6.688, 1.783], [10.638, 10.486, 2.865], [5.966, 5.043, 6.161], [9.65, 1.749, 1.16], [4.923, 10.216, 2.126], [6.839, 1.717, 2.438], [7.798, 10.619, 3.841], [6.938, 3.027, 7.834], [5.257, 7.639, 6.313]], "Pb": [[7.092, 5.773, 3.404], [8.166, 8.92, 1.968], [5.467, 3.13, 1.129], [0.677, 11.115, 6.557], [0.5, 7.092, 10.046], [2.613, 3.904, 8.057], [8.56, 8.887, 6.254], [5.718, 0.24, 4.059]]}}, "run_times": ["melt and quench on the learned potential PET-MAD-S 1.6 (with VASP's single points, to correct its pressure), 6 runs (100 atoms): 8,330 to 11,975 s each on 4 vCPUs (AMD EPYC, Intel Xeon).", "r²SCAN+rVV10 relaxation in VASP, 6 runs (100 atoms): 1,233 to 4,257 s each on 16 vCPUs (AMD EPYC, Intel Xeon).", "r²SCAN response to a field in VASP, 4 runs (100 atoms): 1,482 to 4,002 s each on 16 vCPUs (AMD EPYC, Intel Xeon).", "r²SCAN response to a field in VASP (again, by damped steps, as the Born charges had missed their sum rule), 2 runs (100 atoms): 2,643 to 4,810 s each on 16 vCPUs (AMD EPYC, Intel Xeon).", "r²SCAN+rVV10 force constants in VASP, 4 runs (100 atoms): 1,239 to 1,872 s each on 16 vCPUs (AMD EPYC).", "r²SCAN+rVV10 elastic constants in VASP, 6 runs (100 atoms): 1,847 to 4,219 s each on 16 vCPUs (AMD EPYC, Intel Xeon).", "HSE06 levels in VASP, 4 runs (100 atoms): 312 to 460 s each on 16 vCPUs (Intel Xeon).", "r²SCAN optical spectrum in VASP, 4 runs (100 atoms): 951 to 1,465 s each on 16 vCPUs (AMD EPYC, Intel Xeon)."]}